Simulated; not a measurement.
{"formula": "WB4", "space_group": "P6_3/mmc", "property": "the elastic constants, and the bulk, shear and Young's moduli", "method": {"name": "small strains, starting from the crystal as relaxed in revPBE+D3", "program": "our DFT code", "run_in": "revPBE+D3", "as_run": ["Our DFT code strained the relaxed crystal, in revPBE+D3."], "in_general": "The cell is strained slightly along each independent direction, its atoms are relaxed, and the elastic constants are read from the stresses, in the ground state's own method and magnetic order. The moduli are Hill's means for a dense polycrystal at 0 K. They say how a perfect crystal gives at first, and nothing of when it yields or breaks. Our DFT code, VASP or ABINIT gives the forces and stresses, and our own scripts fit the constants to them. Outside our DFT code they also relax the atoms, and they correct VASP's stress for its cutoff.", "caveats": ["Two compounds called WB₄ have this group. This is the stoichiometric one, made under high pressure, and a model of the usual one, which is about WB₄.₂, is calculated apart."]}, "notes": ["Our DFT code strained the relaxed crystal, in revPBE+D3."], "structure": {"cell": {"a": 2.915, "c": 10.926}, "sites": [["W", "2c", "1/3", "2/3", 0.25], ["B", "4f", "1/3", "2/3", 0.0453], ["B", "4f", "1/3", "2/3", 0.6109]], "relaxed_in": "revPBE+D3", "starting_structure": "a calculated one from the Open Quantum Materials Database"}, "values": {"bulk_modulus_in_GPa": 315, "shear_modulus_in_GPa": 233, "Young's_modulus_in_GPa": 561}, "notes_on_the_results": {"notes": ["Elastic constants in GPa (atoms relaxed under strains of about 2%, x along a and y in the plane of a and b): C₁₁ = 595, C₁₂ = 134, C₁₃ = 104, C₃₃ = 1032, C₄₄ = 180.", "A polycrystal, by Hill's mean: bulk modulus 315 GPa, shear modulus 233 GPa, Young's modulus 561 GPa, Poisson's ratio 0.20."]}, "run_times": {"this_calculation": ["Our DFT code, revPBE+D3 relaxation in a fixed cell for the elastic constants, 4 runs (10 atoms, 3,703 k-points): from 15 s (4 steps) to 60 s (6 steps) on 16 vCPUs, summing to 2.4 min."]}}